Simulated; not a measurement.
{"material": "amorphous SiO₂/largely crystalline HfO₂ with an oxide layer of 50% Nd and 50% Sc", "family": "dipole layers between amorphous silica and largely crystalline hafnia", "design": {"dopant": "Sc", "codopant": "Nd", "share": 50}, "added_cations_1e14_per_cm2": {"Nd": 3.63, "Sc": 3.63}, "method": "Learned potentials made this structure. NEP89 quenched the two films, and PET-MAD relaxed them, and then, with every mass set to 25 u, melted the middle of the stack at 5000 K, held it at 3200 K for 4.5 ps, cooled it to 1400 K in 9 ps and then to 100 K, and relaxed it. r²SCAN in our DFT code at 500 eV (PAW, Γ point, dipole correction) then relaxed it for up to 12 steps, towards 0.12 eV/Å. Atoms tagged 0 stayed where the potentials put them, and those tagged 2 moved as one body. The undoped stacks' and crystalline oxides' values were calculated beforehand in our DFT code, with the same PAW files. A threshold shift is the vacuum step of a blank, which is the same stack with a layer of HfO₂, less this stack's. The learned potential is poor for open 4f shells, so it melted La in place of Nd, and only the DFT relaxation tells the two apart. There Nd is trivalent, with its 4f electrons held in the core, so their levels are left out of the gap.", "check_against_measurements": "This method missed its check: for six elements, differences between mean shifts were 0.32 V off, where 0.25 was allowed and predicting no change gives 0.44. That supports a large change's direction, and not its size. The other quantities are unchecked. No measured shift was compared for Nd. Measured with Sc alone, in other stacks: −0.05 V for a whole film of its oxide, with fixed charge taken out (Adachi et al., ECS Transactions 11(4), 157, 2007).", "limits": "There is no silicon channel, gate metal or fixed charge, and the layer was put at the interface by hand. The potentials have no explicit long-range electrostatics. PET-MAD's energies favour large dipoles more than r²SCAN's do, so it probably exaggerates differences between layers. The slab's free faces can set its gap. The melt's height is fixed by an assumed volume for each oxide, which the added thickness mostly repeats.", "note": "This is one small glass. Its step scatters from glass to glass by 0.6 to 1.2 V, depending on the layer, so only the mean of many is a prediction. A state's shares are as our DFT code divides it among the atoms, and another division would give other shares.", "caution": "Some of these results are doubtful; see the notes after them.", "zero_of_the_shifts": "The blank only adds HfO₂ to HfO₂, which should shift nothing, yet its vacuum step lies 0.26 ± 0.05 V from that of the stack with no layer, for an unknown cause. So the zero of these shifts is unsure by about that much, and those from the blank were mostly more negative than the measured ones.", "threshold_shift_of_all_cells_V": {"mean": -0.433, "standard_error": 0.063, "cells": 128, "mean_from_the_stack_with_no_layer": -0.168}, "r2SCAN": {"vacuum_step_hafnia_less_silica_eV": -0.959, "slab_gap_eV": 3.898, "highest_filled_state_shares": {"Si": 0.0, "O": 0.94, "Hf": 0.03, "Sc": 0.02, "Nd": 0.0}, "lowest_empty_state_shares": {"Si": 0.02, "O": 0.44, "Hf": 0.03, "Sc": 0.07, "Nd": 0.44}, "threshold_shift_V": -0.307, "largest_force_left_eV_per_angstrom": 0.076, "dopants": {"Nd": {"effective_coordination_number": 5.53, "oxygen_bond_angstrom": 2.381, "share_of_its_oxygens_on_Si": 0.3, "share_of_its_oxygens_on_Hf": 0.65}, "Sc": {"effective_coordination_number": 5.14, "oxygen_bond_angstrom": 2.085, "share_of_its_oxygens_on_Si": 0.35, "share_of_its_oxygens_on_Hf": 0.6}}, "Si_O_Si_bridges": 43, "oxygens_on_one_Si": 10, "O_O_bonds": 0}, "structure_from_the_learned_potentials": {"cell_angstrom": [10.5, 10.5, 29.0], "elements": "Si O Si O O O O O O Si O O Si O O O Si O O O Si O O O Si O O O O O Si O Si Si Si Si Si Si O O O O O Si Si O O O Si O O Si O Si Si O O Si O Si O O O O Si O O O O O Si O O O O Hf O O O O Hf O O Hf O Hf Hf O O O O O Hf O Hf O Hf O Hf Hf Hf O Hf O Hf O Hf O Hf O O Hf O O Hf O Hf O O O O O O Hf Hf Hf Hf O O O O Hf O O O O O O O O O Hf O O Sc O O Nd Nd O Nd O O O O O Sc Sc Sc O O O O Nd", "tags": "11010110011110111000000011111010111100011100100100101001100110111001000112222112122212121111211211121212221122211211221112111221122222221111221211111111111111111111", "positions_angstrom": [[8.14, 2.522, 14.494], [9.974, 2.863, 11.829], [9.562, 9.841, 6.53], [10.031, 6.652, 11.067], [8.583, 8.67, 5.922], [7.676, 3.082, 13.032], [1.202, 0.986, 11.917], [3.155, 3.699, 8.085], [9.185, 4.072, 5.826], [3.009, 4.454, 12.726], [2.477, 10.213, 10.129], [0.444, 8.861, 12.011], [7.656, 8.481, 9.73], [2.905, 9.26, 7.818], [3.632, 7.895, 10.073], [5.551, 3.027, 10.064], [2.543, 8.83, 9.34], [1.441, 1.63, 7.521], [7.373, 2.01, 6.005], [2.531, 6.176, 7.535], [7.741, 3.559, 6.456], [5.068, 5.57, 7.815], [2.299, 7.861, 5.595], [6.284, 1.317, 8.276], [2.699, 0.204, 11.641], [1.235, 2.805, 9.785], [9.227, 8.889, 9.864], [4.857, 6.992, 12.157], [6.038, 1.29, 11.971], [8.574, 0.166, 7.547], [6.816, 10.336, 11.911], [7.752, 3.458, 8.112], [3.779, 6.61, 11.052], [6.86, 2.561, 9.185], [4.948, 2.405, 11.464], [8.415, 3.255, 11.608], [7.122, 0.737, 7.02], [2.515, 6.272, 5.918], [0.587, 4.054, 7.541], [3.179, 9.628, 12.705], [3.602, 1.532, 11.372], [3.744, 5.398, 9.959], [2.121, 0.061, 5.617], [1.067, 1.28, 5.952], [8.491, 6.357, 11.603], [4.037, 5.784, 5.441], [10.129, 0.573, 5.618], [1.146, 8.041, 9.523], [3.575, 5.255, 8.37], [0.416, 9.106, 7.042], [4.436, 3.721, 12.355], [7.108, 8.424, 6.621], [8.235, 4.801, 11.243], [5.492, 5.781, 6.255], [1.964, 9.177, 6.492], [6.764, 9.699, 10.381], [6.086, 9.415, 13.034], [1.657, 3.068, 8.257], [7.347, 8.009, 8.181], [0.953, 2.494, 11.309], [7.447, 7.174, 10.668], [6.373, 9.893, 6.462], [2.624, 5.928, 12.069], [1.816, 3.462, 12.242], [10.474, 8.176, 10.624], [0.985, 2.749, 5.243], [1.237, 5.369, 5.37], [7.963, 2.313, 10.366], [6.233, 7.219, 5.989], [6.572, 4.59, 5.929], [0.334, 4.105, 5.94], [8.514, 6.821, 13.146], [0.746, 6.684, 16.148], [2.457, 8.266, 21.937], [0.694, 3.333, 23.752], [4.206, 7.153, 22.223], [5.951, 5.746, 21.738], [0.546, 9.538, 19.337], [4.069, 9.683, 19.63], [7.71, 0.526, 23.688], [7.587, 8.514, 17.682], [4.202, 3.337, 23.75], [0.7, 0.524, 23.694], [4.2, 1.902, 22.225], [2.567, 4.552, 14.263], [0.706, 7.15, 22.23], [9.273, 5.904, 19.573], [7.698, 3.336, 23.748], [7.698, 7.05, 20.197], [9.97, 4.279, 18.621], [9.632, 1.515, 17.951], [4.64, 4.47, 19.393], [9.448, 4.486, 23.325], [9.309, 1.446, 14.223], [6.009, 5.914, 19.626], [2.444, 0.49, 21.74], [9.419, 0.408, 19.64], [7.564, 4.72, 19.195], [5.777, 0.404, 19.583], [2.448, 4.485, 23.325], [2.34, 0.072, 19.618], [5.95, 3.017, 21.93], [0.876, 7.721, 17.877], [4.198, 5.777, 23.691], [0.696, 1.899, 22.223], [4.212, 8.585, 23.752], [4.498, 8.227, 13.74], [0.768, 6.635, 19.852], [5.951, 4.487, 23.319], [7.705, 8.586, 23.749], [5.956, 8.27, 21.928], [5.754, 0.526, 16.19], [0.682, 1.622, 20.121], [9.449, 5.746, 21.744], [2.802, 5.542, 19.696], [4.089, 4.442, 16.87], [9.459, 9.738, 23.321], [9.459, 8.267, 21.936], [4.21, 1.704, 20.028], [4.332, 9.765, 15.409], [7.709, 1.605, 20.088], [0.71, 8.582, 23.757], [5.886, 1.798, 18.003], [3.984, 2.87, 18.053], [0.736, 2.793, 18.318], [7.701, 1.902, 22.219], [5.959, 9.735, 23.32], [5.775, 9.751, 17.793], [4.233, 6.925, 20.133], [5.953, 0.493, 21.738], [7.697, 5.778, 23.697], [7.706, 7.153, 22.224], [4.202, 0.526, 23.693], [2.447, 3.014, 21.94], [9.454, 0.492, 21.733], [2.442, 5.741, 21.742], [2.554, 6.51, 17.957], [9.303, 7.372, 18.053], [5.995, 7.626, 14.905], [7.522, 9.566, 15.982], [0.7, 5.774, 23.702], [2.457, 9.735, 23.325], [6.271, 7.024, 17.921], [9.448, 3.02, 21.931], [2.61, 0.275, 16.091], [2.17, 9.158, 17.293], [1.299, 0.679, 14.729], [0.609, 7.187, 13.889], [7.901, 3.107, 17.656], [2.315, 1.318, 18.008], [4.305, 7.929, 17.022], [4.077, 1.671, 16.262], [8.896, 3.622, 15.426], [2.307, 3.713, 19.143], [6.919, 1.948, 15.375], [9.793, 8.822, 14.515], [10.185, 10.35, 13.355], [7.664, 8.519, 14.15], [2.529, 5.33, 16.115], [1.378, 3.578, 16.578], [7.865, 9.693, 19.229], [3.174, 7.208, 14.94], [8.322, 10.199, 12.494], [0.676, 2.855, 14.59]]}, "structure_after_r2SCAN": {"cell_angstrom": [10.5, 10.5, 29.0], "elements": "Si O Si O O O O O O Si O O Si O O O Si O O O Si O O O Si O O O O O Si O Si Si Si Si Si Si O O O O O Si Si O O O Si O O Si O Si Si O O Si O Si O O O O Si O O O O O Si O O O O Hf O O O O Hf O O Hf O Hf Hf O O O O O Hf O Hf O Hf O Hf Hf Hf O Hf O Hf O Hf O Hf O O Hf O O Hf O Hf O O O O O O Hf Hf Hf Hf O O O O Hf O O O O O O O O O Hf O O Sc O O Nd Nd O Nd O O O O O Sc Sc Sc O O O O Nd", "tags": "11010110011110111000000011111010111100011100100100101001100110111001000112222112122212121111211211121212221122211211221112111221122222221111221211111111111111111111", "positions_angstrom": [[8.244, 2.633, 14.456], [9.968, 2.987, 11.803], [9.562, 9.841, 6.53], [10.023, 6.659, 11.04], [8.583, 8.67, 5.922], [7.674, 3.153, 13.016], [1.176, 1.043, 11.859], [3.155, 3.699, 8.085], [9.185, 4.072, 5.826], [2.991, 4.53, 12.665], [2.419, 10.248, 10.083], [0.472, 8.863, 11.993], [7.687, 8.527, 9.71], [2.905, 9.26, 7.818], [3.671, 7.948, 10.048], [5.552, 3.082, 10.027], [2.544, 8.848, 9.337], [1.441, 1.63, 7.521], [7.373, 2.01, 6.005], [2.531, 6.176, 7.535], [7.741, 3.559, 6.456], [5.068, 5.57, 7.815], [2.299, 7.861, 5.595], [6.284, 1.317, 8.276], [2.679, 0.289, 11.57], [1.212, 2.846, 9.771], [9.27, 8.897, 9.826], [4.868, 7.008, 12.12], [6.015, 1.339, 11.927], [8.574, 0.166, 7.547], [6.856, 10.412, 11.842], [7.752, 3.458, 8.112], [3.785, 6.655, 11.017], [6.858, 2.57, 9.178], [4.933, 2.464, 11.42], [8.394, 3.314, 11.585], [7.122, 0.737, 7.02], [2.515, 6.272, 5.918], [0.587, 4.054, 7.541], [3.207, 9.737, 12.628], [3.579, 1.611, 11.27], [3.746, 5.427, 9.947], [2.121, 0.061, 5.617], [1.067, 1.28, 5.952], [8.487, 6.384, 11.583], [4.037, 5.784, 5.441], [10.129, 0.573, 5.618], [1.18, 8.008, 9.525], [3.575, 5.255, 8.37], [0.416, 9.106, 7.042], [4.415, 3.78, 12.313], [7.108, 8.424, 6.621], [8.175, 4.85, 11.191], [5.492, 5.781, 6.255], [1.964, 9.177, 6.492], [6.819, 9.783, 10.307], [6.127, 9.443, 12.918], [1.657, 3.068, 8.257], [7.347, 8.009, 8.181], [0.924, 2.557, 11.289], [7.454, 7.263, 10.698], [6.373, 9.893, 6.462], [2.592, 5.998, 11.999], [1.817, 3.498, 12.217], [10.497, 8.175, 10.611], [0.985, 2.749, 5.243], [1.237, 5.369, 5.37], [7.957, 2.334, 10.366], [6.233, 7.219, 5.989], [6.572, 4.59, 5.929], [0.334, 4.105, 5.94], [8.557, 6.822, 13.136], [0.815, 6.849, 16.074], [2.593, 8.48, 21.779], [0.83, 3.546, 23.594], [4.342, 7.366, 22.065], [6.087, 5.96, 21.58], [0.648, 9.715, 19.207], [4.204, 9.901, 19.612], [7.846, 0.74, 23.531], [7.663, 8.66, 17.624], [4.338, 3.55, 23.592], [0.836, 0.737, 23.536], [4.336, 2.115, 22.067], [2.51, 4.67, 14.179], [0.842, 7.363, 22.072], [9.387, 6.08, 19.408], [7.834, 3.549, 23.59], [7.814, 7.248, 20.029], [10.071, 4.402, 18.554], [9.766, 1.651, 17.796], [4.759, 4.657, 19.228], [9.584, 4.699, 23.167], [9.385, 1.547, 14.139], [6.126, 6.09, 19.472], [2.58, 0.703, 21.582], [9.546, 0.581, 19.502], [7.676, 4.946, 18.95], [5.885, 0.573, 19.458], [2.584, 4.698, 23.167], [2.466, 0.251, 19.475], [6.086, 3.231, 21.772], [1.014, 7.914, 17.782], [4.334, 5.99, 23.533], [0.832, 2.113, 22.065], [4.348, 8.798, 23.594], [4.498, 8.328, 13.634], [0.902, 6.822, 19.687], [6.087, 4.7, 23.161], [7.841, 8.799, 23.592], [6.092, 8.483, 21.77], [5.849, 0.644, 16.105], [0.817, 1.793, 19.974], [9.585, 5.959, 21.586], [2.94, 5.728, 19.542], [4.154, 4.593, 16.715], [9.595, 9.951, 23.163], [9.595, 8.481, 21.778], [4.336, 1.921, 19.881], [4.419, 9.891, 15.28], [7.882, 1.859, 19.922], [0.846, 8.796, 23.599], [6.019, 1.947, 17.878], [4.103, 3.037, 17.906], [0.853, 2.958, 18.186], [7.837, 2.115, 22.061], [6.095, 9.948, 23.162], [5.822, 9.871, 17.694], [4.362, 7.115, 19.977], [6.089, 0.706, 21.58], [7.833, 5.992, 23.539], [7.842, 7.366, 22.066], [4.338, 0.74, 23.535], [2.583, 3.227, 21.782], [9.59, 0.706, 21.575], [2.578, 5.955, 21.584], [2.7, 6.7, 17.804], [9.42, 7.575, 17.933], [5.981, 7.724, 14.831], [7.565, 9.649, 15.888], [0.836, 5.988, 23.544], [2.593, 9.948, 23.167], [6.342, 7.187, 17.774], [9.584, 3.233, 21.774], [2.726, 0.416, 15.988], [2.371, 9.339, 17.269], [1.374, 0.796, 14.648], [0.514, 7.206, 13.834], [8.041, 3.187, 17.601], [2.445, 1.497, 17.871], [4.422, 8.049, 16.816], [4.203, 1.81, 16.13], [9.038, 3.736, 15.347], [2.42, 3.909, 18.975], [7.067, 2.074, 15.39], [9.789, 8.897, 14.466], [10.23, 10.417, 13.33], [7.671, 8.578, 14.086], [2.56, 5.474, 16.018], [1.433, 3.722, 16.441], [7.937, 9.922, 19.118], [3.198, 7.32, 14.833], [8.356, 10.296, 12.433], [0.736, 2.94, 14.506]]}, "notes_on_the_results": {"known_limit": "Where our DFT code holds a lanthanide's 4f shell in the core, it uses pslibrary's PAW files with an added f projector. That projector was set by agreement with VASP, so a repeat in VASP isn't wholly independent. "}, "run_times": ["melt and quench of 2 cells with the learned potential PET-MAD, 64 runs (164 atoms): 2,202 to 6,378 s each on 4 vCPUs (AMD EPYC, Intel Xeon).", "r²SCAN relaxation in our DFT code, 128 runs (164 atoms): 132 to 704 s each on 16 vCPUs (AMD EPYC, Intel Xeon).", "HSE06 single point in our DFT code, 4 runs (164 atoms): 435 to 778 s each on 16 vCPUs (AMD EPYC)."]}